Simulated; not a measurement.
{"formula": "CsKAsP2", "space_group": "Fmmm", "property": "spin–orbit splittings at the band edges", "method": {"name": "r²SCAN with spin–orbit coupling", "program": "dft", "known_error": "In our tests on 11 semiconductors with no atom heavier than tellurium, r²SCAN's split-off energies were typically 5% under the measured ones (in Carrier and Wei, arXiv:cond-mat/0403409), while its gaps are usually too narrow, and its spin splittings have had only one test against measurement (Sakano et al., arXiv:1205.3005)."}, "notes": ["The bands, and so the gap, were made self-consistent with spin–orbit coupling, with no atom moved.", "The crystal has an inversion, which with time reversal keeps every level twofold, so no band's spins are split.", "Coordinates of k are in the reciprocal axes of the conventional cell."], "caution": "The crystal's structure or ground state is in some doubt; see the notes after the results.", "values": {"r²SCAN_gap_without_the_coupling_eV": 0.93, "r²SCAN_gap_with_the_coupling_eV": 0.93, "valence_top_at": "zone-boundary point k = (0, 1, 0)", "conduction_bottom_at": "zone-boundary point k = (0, 1, 0)", "valence_spin_splitting_meV": 0, "valence_spin_splitting_coefficient_α_eV_Å": 0, "conduction_spin_splitting_meV": 0, "conduction_spin_splitting_coefficient_α_eV_Å": 0}, "structure": {"cell": {"a": 9.805, "b": 9.778, "c": 13.019}, "sites": [["Cs", "8h", 0, 0.2064, 0], ["K", "8f", 0.25, 0.25, 0.25], ["As", "8i", 0, 0, 0.3244], ["P", "16n", 0.197, 0, 0.4177]], "relaxed_in": "r²SCAN+rVV10", "starting_structure": "a calculated one from the Open Quantum Materials Database"}, "ground_state": {"method": "r²SCAN+rVV10", "program": "dft", "energy_above_hull_meV_per_atom": 6, "magnetic_order": "none"}, "notes_on_the_results": {"notes": ["Without the coupling, neither edge is a threefold level that lies clear of the other bands, so no split-off energy is given.", "The remaining notes are on the crystal's structure and ground state.", "At its size, the gap in r²SCAN+rVV10 is typically 20 to 40% too narrow, by our tests, and can be under half the real one."]}, "run_times": {"this_property": ["r²SCAN single point, 2 runs (10 atoms): 8 s (32 k-points) and 17 s (128 k-points) on 4 vCPUs (Intel Xeon).", "r²SCAN single point with band energies (10 atoms, 75 k-points, bands at 88 k-points): 7 s on 16 vCPUs (Intel Xeon).", "r²SCAN single point with band energies (10 atoms, 75 k-points, bands at 4 k-points): 11 s on 4 vCPUs (Intel Xeon).", "r²SCAN+SOC single point with band energies (10 atoms, 4×4×4 k-mesh, with a search for the band edges over many further k-points): 12 s on 16 vCPUs (Intel Xeon).", "Together these used 7.5 vCPU-minutes."]}}